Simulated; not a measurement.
{"formula": "BSb", "space_group": "F-43m", "property": "relaxed structure and ground state", "method": {"name": "revTPSS", "program": "VASP 6.6.1", "in_general": "The crystal is relaxed with density functional theory in VASP, a plane-wave PAW code, using revTPSS, a meta-GGA functional, with spin. DFT starts from a learned potential's guess (PET-MAD or PET-OMat) where that lies near the starting structure, and from the starting structure too where the guess goes far. A few collinear magnetic orders are tried wherever a moment survives, and the relaxation keeps the starting symmetry unless such an order lowers it. All this is at 0 K, for perfectly ordered crystals, without zero-point energy, spin–orbit coupling, a Hubbard U or long-range dispersion forces. VASP gives the energies, forces and stresses, and our own optimiser moves the atoms and the cell, with the stress corrected for the finite cutoff.", "caveats": ["In our tests this functional took one or more elements, which it isn't run on, to energies that seem too low by over 0.1 eV per atom. A compound could do the same."]}, "structure": {"cell": {"a": 5.23}, "sites": [["B", "4a", 0, 0, 0], ["Sb", "4c", 0.25, 0.25, 0.25]], "relaxed_in": "revTPSS", "starting_structure": "a calculated one from the Materials Project", "before_relaxation": {"space_group": "F-43m", "cell": {"a": 5.282}, "sites": [["B", "4a", 0, 0, 0], ["Sb", "4c", 0.25, 0.25, 0.25]]}}, "values": {"volume_Å3_per_atom": 17.89, "density_g_per_cm3": 6.15, "formation_energy_eV_per_atom": 0.369, "band_gap_eV": 0.56, "least_direct_gap_eV": 2.66, "magnetic_order": "none"}, "notes_on_the_results": {"notes": ["Relaxed BSb: space group F-43m, 2 atoms in the primitive cell, 17.89 Å³ per atom, 6.15 g/cm³", "Neighbours: B has 4 Sb at 2.26 Å. Sb has 4 B at 2.26 Å [SbB₄ tetrahedron]. The shortest Sb–Sb distance is 3.70 Å.", "Formation energy: 0.369 eV per atom, from α-rhombohedral B (space group R-3m) and rhombohedral Sb (space group R-3m).", "Magnetism: no moments survive from a start with parallel spins.", "Band gap (revTPSS): 0.56 eV, indirect, from Γ to X. The least direct gap is 2.66 eV, at Γ."]}, "run_times": {"this_calculation": ["The learned potential PET-MAD, first guess at the structure, which DFT may not use (2 atoms): 13 s on 4 vCPUs (AMD EPYC).", "VASP, revTPSS single point, 2 runs (2 atoms): 21 s (8×8×8 k-mesh) and 83 s (5×5×5 k-mesh, spin-polarised, light settings) on 4 vCPUs (Intel Xeon).", "The learned potential PET-OMat, finite-difference Hessian to precondition DFT's relaxation, 2 runs (2 atoms): 10 to 12 s each on 4 vCPUs (AMD EPYC).", "VASP, revTPSS relaxation, 2 runs (2 atoms, 3 steps): 59 s (8×8×8 k-mesh) and 72 s (7×7×7 k-mesh) on 4 vCPUs (AMD EPYC).", "VASP, revTPSS single point with band energies (2 atoms, 8×8×8 k-mesh, bands at 144 k-points): 99 s on 4 vCPUs (AMD EPYC).", "Together these used 25 vCPU-minutes."]}}